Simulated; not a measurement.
{"formula": "Sc4Co3Cu", "space_group": "P4/mmm", "property": "relaxed structure and formation energy", "method": {"name": "r²SCAN", "program": "dft", "known_error": "On magnetic metals in our tests, it missed measured formation enthalpies by 0.08 eV per atom and volumes by 2% on average. Its competing phases and elements may have used one too. Put on one zero, their energies agreed within 0.13 meV per atom in nine of ten, but about one magnetic run in fifty ended in another state."}, "notes": ["A learned potential took the relaxation's first steps, and DFT finished it. No distortion of lower symmetry was looked for, except any that an order of spins or orbitals brings, so the crystal may be unstable against one.", "The hull is built from a list of measured and predicted phases of these elements, in the same method. Most of those were relaxed by a learned potential and then loosely by DFT, which in a few left the potential's cell as it was.", "In our tests the cohesive energies of 22 transition metals missed by 0.4 eV per atom on average, and a compound carries its elements' errors in proportion.", "The states at the Fermi level are averaged over about 0.1 eV.", "A label such as Sc1 counts that element's sites, in the structure's order.", "The formation energy is relative to hcp Sc (ferromagnetic in r²SCAN, unlike the real metal; the moments lower that metal by about 40 meV per Sc atom), ferromagnetic fcc Co (lower in r²SCAN than its usual form) and fcc Cu.", "Our list of phases has no other structure of this formula, so none was compared.", "r²SCAN puts the magnetic metals Cr, Fe and Co too low in energy beside many of their compounds, so one that has been made can seem unstable, most of all where that element is among its competing phases. In our tests, the formation energies of CoSb, Co₂P, Zr₂Co, HfCo₂, FeGe, FeSi and Cr₃Si lay about 0.1 to 0.2 eV per atom above measured ones, but those of Pt's alloys with Cr or Fe (CrPt₃, FePt, FePt₃ and Fe₃Pt) lay about as far below.", "r²SCAN can give a metal moments that are too large, or that the real one lacks, and can choose the wrong order."], "values": {"formation_energy_eV_per_atom": -0.297, "energy_above_hull_meV_per_atom": 0, "cohesive_energy_eV_per_atom": 4.57, "band_gap_eV": 0.0, "states_at_fermi_level_per_eV_per_atom": 0.46, "unenhanced_sommerfeld_coefficient_mJ_per_K2_per_mol_of_atoms": 1.08, "density_g_per_cm3": 5.47, "volume_Å3_per_atom": 15.93, "magnetic_order": "ferromagnetic", "kind_of_order_is_decided_in_this_method": true, "net_moment_μB_per_formula_unit": 1.29, "dimensions_of_bonding": 3, "is_polar": false, "nearest_neighbours_Å": {"Sc–Co": 2.69, "Sc–Cu": 2.81}, "neighbours": {"Sc1": "8 Co (4 at 2.73 and 4 at 2.76 Å) and 6 Sc (1 at 3.09, 1 at 3.10 and 4 at 3.17 Å)", "Sc2": "4 Co at 2.69 Å, 4 Cu at 2.81 Å and 6 Sc (1 at 3.09, 4 at 3.17 and 1 at 3.37 Å)", "Co1": "8 Sc at 2.73 Å and 6 Co (2 at 3.16 and 4 at 3.17 Å)", "Co2": "8 Sc (4 at 2.69 and 4 at 2.76 Å), 1 Cu at 3.16 Å and 5 Co (1 at 3.16 and 4 at 3.17 Å)", "Cu": "8 Sc at 2.81 Å, 2 Co at 3.16 Å and 4 Cu at 3.17 Å"}, "lowest_mixture_of_other_formulas": [{"formula": "Sc3Co2Cu", "space_group": "P4/mmm", "share_of_atoms": 0.75, "formation_energy_eV_per_atom": -0.297, "structure_is_from": "Alexandria"}, {"formula": "ScCo", "space_group": "Pm-3m", "share_of_atoms": 0.25, "formation_energy_eV_per_atom": -0.295, "structure_is_from": "the Materials Project"}], "energy_above_that_mixture_meV_per_atom": -1}, "structure": {"cell": {"a": 3.174, "c": 12.649}, "sites": [["Sc", "2g", 0, 0, 0.1226], ["Sc", "2g", 0, 0, 0.3669], ["Co", "1c", 0.5, 0.5, 0], ["Co", "2h", 0.5, 0.5, 0.2501], ["Cu", "1d", 0.5, 0.5, 0.5]], "relaxed_in": "r²SCAN", "before_relaxation": {"source": "a calculated one from the Alexandria database", "space_group": "P4/mmm", "cell": {"a": 3.133, "c": 12.878}, "sites": [["Sc", "2g", 0, 0, 0.1213], ["Sc", "2g", 0, 0, 0.3627], ["Co", "1c", 0.5, 0.5, 0], ["Co", "2h", 0.5, 0.5, 0.2449], ["Cu", "1d", 0.5, 0.5, 0.5]]}}, "notes_on_the_results": {"notes": ["The relaxed crystal is itself among the listed phases, one from Alexandria."]}, "run_times": {"relaxation_and_ground_state": ["The learned potential PET-OMat, first guess at the structure, which DFT may not use (8 atoms): 10 s on 4 vCPUs (AMD EPYC).", "r²SCAN single point, 2 runs (8 atoms, spin-polarised): 18 s (72 k-points) and 39 s (324 k-points, light settings) on 4 vCPUs (AMD EPYC).", "r²SCAN single point, 2 runs (16 atoms, spin-polarised, light settings): 1.7 min (200 k-points) and 1.9 min (216 k-points) on 16 vCPUs (AMD EPYC).", "r²SCAN relaxation, 5 runs (spin-polarised): from 18 s (8 atoms, 288 k-points, 6 steps) to 41 s (16 atoms, 144 k-points, 7 steps) on 16 vCPUs (AMD EPYC), summing to 2.5 min.", "r²SCAN single point, 8 runs: from 12 s (8 atoms, 324 k-points, light settings) to 41 s (8 atoms, 676 k-points, spin-polarised) on 4 vCPUs (AMD EPYC), summing to 3.4 min.", "r²SCAN single point, 7 runs (spin-polarised): from 13 s (16 atoms, 200 k-points, light settings) to 54 s (32 atoms, 108 k-points, light settings) on 16 vCPUs (AMD EPYC), summing to 3.2 min.", "r²SCAN single point with band energies (8 atoms, 676 k-points, bands at 198 k-points, spin-polarised): 14 s on 16 vCPUs (AMD EPYC).", "Together these used 2.8 vCPU-hours."]}}